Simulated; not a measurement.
{"formula": "NpFeCoP2", "space_group": "I-4m2", "property": "magnetic ground state among collinear orders", "method": {"name": "r²SCAN", "program": "dft", "known_error": "On compounds of Ce, Yb and the actinides in our tests, it told rightly whether a magnet has a net moment or is an antiferromagnet in 29 of 41, and gave moments to 30 of 43 that have no magnetic order."}, "notes": ["The moments are spins alone, and a site's is that within a sphere whose radius is about 0.4 of its atom's shortest bond.", "The values with spin–orbit coupling rest on a further run, with no atom moved and the spins started along c. All the others leave it out. A small change in an actinide's spin doesn't show that the coupling matters little.", "A partly filled 5f shell has several states in r²SCAN, and a calculation can end in one that is up to 0.1 eV per atom above the lowest, with another gap and another ranking of the magnetic orders. In our tests, r²SCAN's volumes for metals with moments on uranium, plutonium or americium ran from 6% too small to 15% too large.", "The moments on neptunium are the spins alone, without the orbital moment, which opposes the spin and is usually as large or larger. The real moments on neptunium, and their order, may be quite different, and in many such metals they vanish.", "The fillings of the 5f orbitals in these states weren't compared, so some of the difference between them may not be a coupling of the spins.", "Plain r²SCAN's moments in the antiferromagnetic metals that we tested were about right where the measured ones are large, but 1 to 2 μB too high where those are about 2 μB or less. Plain r²SCAN also gives moments, small or large, to many metals that have no magnetic order.", "DFT can miss strong correlation in the 5f bands of neptunium, so the real states at the Fermi level may be quite different."], "caution": "Some of these results are doubtful; see the notes after them.", "values": {"magnetic_order": "antiferromagnetic", "kind_of_order_is_decided_in_this_method": true, "net_moment_μB_per_formula_unit": 0.0, "site_moments_μB": {"Np": [3.65, -3.65], "Fe": [0.26, -0.26], "Co": [0.2, -0.2], "P": [0.04, -0.04]}, "with_spin_orbit": {"sizes_of_spin_moments_μB": {"Np": 3.47, "Fe": 0.28, "Co": 0.22}}, "without_it_on_the_same_k_points": {"sizes_of_spin_moments_μB": {"Np": 3.65, "Fe": 0.27, "Co": 0.21}}, "list_of_orders_from_another_structure_or_filling": [{"order": "the ground state's order (spins opposed in none of the Np–Np pairs at 3.67 Å and all at 6.01 Å)", "energy_meV_per_magnetic_atom": -114}, {"order": "spins opposed in half of the Np–Np pairs at 3.67 Å and half at 6.01 Å", "energy_meV_per_magnetic_atom": -37}, {"order": "parallel spins", "energy_meV_per_magnetic_atom": 0}, {"order": "spins opposed in all of the Np–Np pairs at 3.67 Å and half at 6.01 Å", "energy_meV_per_magnetic_atom": 106}]}, "structure": {"cell": {"a": 3.676, "c": 10.867}, "sites": [["Np", "2a", 0, 0, 0], ["Fe", "2c", 0, 0.5, 0.25], ["Co", "2d", 0, 0.5, 0.75], ["P", "4e", 0, 0, 0.3572]], "relaxed_in": "r²SCAN", "starting_structure": "a calculated one from the Alexandria database"}, "ground_state": {"method": "r²SCAN", "program": "dft", "energy_above_hull_meV_per_atom": 0}, "notes_on_the_results": {"notes": ["By their coarse meshes of k-points, the list's energies can be several meV off.", "Spins are parallel out to 5.20 Å, and opposed in all of the Np–Np pairs at 6.02 Å and in none at 7.35 Å. The spins form alternating (001) layers, 5.4 Å apart.", "This is the lowest state found from 13 collinear starts. The list's distances and energies, per Np, are from rougher runs with fewer k-points, on the structure to which parallel spins first relaxed. With the two compared states relaxed and with the full k-points, this state lies 42 meV per Np below parallel spins. The list leaves out further states, from −71 up.", "Parallel spins gain 78 meV per Np by a distortion that changes the crystal's symmetry, to which an opposed order led, and the comparison allows for that. Much of that gain may come from another filling of the f orbitals, and not from the atoms' moves.", "In its magnetic order, a distortion strains the crystal by up to 0.2%, which is averaged out in the structure that is given.", "The list is from before parallel spins gained 78 meV per Np, so its differences hold much of that gain, and aren't couplings of the spins."]}}